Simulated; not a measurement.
{"formula": "Ga3AlAs4", "space_group": "P-43m", "property": "core-level shift in X-ray photoemission", "of": {"line": "As 3d", "reference": "arsenic, in space group 166"}, "method": {"name": "r²SCAN without spin–orbit coupling, with a core electron taken out of one atom in a supercell of 32 atoms, and the valence electrons relaxed (ΔSCF). Our own script subtracts the reference crystal's result", "program": "VASP 6.6.1, with our DFT code and pydefect 0.10.1 for a charged supercell's images", "known_error": "In our tests on 31 lines of mostly covalent crystals with a gap and no oxygen or halogen, it missed the measured shifts by 0.3 eV on average, usually too high, and by about 0.9 in diamond, AlN and ZnS, while in ionic oxides most shifts were about 1 eV too high."}, "notes": ["The hole leaves the supercell charged. The screening part includes a correction of +0.22 eV for its periodic images, with the electrons' permittivity of 10.6 that our DFT code gives in r²SCAN.", "Counted from the valence band's top, as the known error's measurements of such crystals are too, a shift tells as much of that top as of the atom's charge. Counted from the Fermi level, as most spectra are, the line would lie higher by up to that top's real distance from the conduction band. The top is r²SCAN's, whose error differs between kinds of state, so a small shift between two crystals with unlike tops may be the functional's.", "A positive shift is a higher binding energy than the reference's. The initial-state part is from the level's depth in the ground state, and the screening part is positive where the hole is screened less well than in the reference. Satellites, vibrations and surfaces are left out.", "The level's depth is from the crystal's own cell, and the screening part from two runs of the supercell with the same settings, with the hole and without. There the hole's atom is a species of its own, and the others may have softer PAW files.", "The reference was calculated at its measured structure.", "The remaining notes are on the crystal's structure and ground state.", "The gap in r²SCAN is typically 20 to 30% too narrow, by our tests."], "caution": "Some of these results are doubtful; see the notes after them.", "values": {"binding_energy_from_the_valence_band_top_eV": 40.3, "binding_energy_shift_eV": -1.4, "initial_state_part_eV": -1.75, "screening_part_eV": 0.34, "counted_from": "the valence band's top", "reference_counted_from": "the Fermi level"}, "structure": {"cell": {"a": 5.671}, "sites": [["Ga", "3c", 0, 0.5, 0.5], ["Al", "1a", 0, 0, 0], ["As", "4e", 0.2498, 0.2498, 0.2498]], "relaxed_in": "r²SCAN", "starting_structure": "an ordered model of a disordered alloy, made by putting other elements into a structure from the Materials Project or the Crystallography Open Database and relaxing it with the learned potential PET-OMat"}, "ground_state": {"method": "r²SCAN", "program": "our DFT code", "energy_above_hull_meV_per_atom": 3, "magnetic_order": "none"}, "notes_on_the_results": {"notes": ["In the supercell of the reference, arsenic, the hole raises the Fermi level by 0.2 eV, so these energies may all be too low by up to that much."]}, "run_times": {"this_property": ["Our DFT code, r²SCAN DFPT permittivity and Born charges with their ground state (8 atoms, 5×5×5 k-mesh, 8×8×8 k-mesh for the density and further k-points of its own for the field's response): 52 s on 4 vCPUs (AMD EPYC).", "pydefect, image-charge correction: 2 s on 4 vCPUs (AMD EPYC).", "Its runs, timed or not, include those on its reference."]}}